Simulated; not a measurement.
{"formula": "FeNi3", "space_group": "I4/mmm", "property": "dilute substitutional solute", "of": {"solute": "S"}, "method": {"name": "r²SCAN supercell, relaxed in a fixed cell and corrected for its strain", "program": "dft", "known_error": "In pure non-magnetic metals, plain r²SCAN missed 22 measured heats of solution by 0.13 eV on average and up to 0.5, 32 changes of volume by 0.6 Å³ and up to 3.8, with transition metals' the worst, and 18 bindings with a vacancy by 0.07 eV and up to 0.2, and all three heats at saturation were 0.3 to 0.7 eV too high; no compound was checked; no magnet was checked in this functional."}, "notes": ["One atom of S took the place of one of Ni or Fe in a ferromagnetic supercell of 64 atoms that repeats every 9.9 Å, and the atoms were relaxed in the fixed cell. Each of three unlike sites was calculated.", "An element's sites are numbered in the order in which the structure lists them.", "The remaining notes are on the crystal's structure and ground state.", "r²SCAN puts the magnetic metals Cr, Fe and Co too low in energy beside many of their compounds, so one that has been made can seem unstable, most of all where that element is among its competing phases.", "r²SCAN can give a metal moments that are too large, or that the real one lacks, and can choose the wrong order."], "structure": {"cell": {"a": 3.514, "c": 7.02}, "sites": [["Fe", "2a", 0, 0, 0], ["Ni", "2b", 0, 0, 0.5], ["Ni", "4d", 0, 0.5, 0.25]], "relaxed_in": "r²SCAN", "starting_structure": "a calculated one from the Materials Project"}, "values": {"replaces": "Ni", "site": ["Ni", "2b", 0, 0, 0.5], "heat_of_solution_from_its_element_eV": 0.57, "chemical_potential_of_the_replaced_atom_for_that_heat_from_its_element_eV": -0.05, "heat_of_solution_at_saturation_eV": 1.57, "change_of_volume_Å3_per_solute_atom": 2.3}, "ground_state": {"method": "r²SCAN", "program": "dft", "energy_above_hull_meV_per_atom": 32, "magnetic_order": "ferromagnetic"}, "notes_on_the_results": {"notes": ["Its heat of solution on Ni1 is 0.57 eV, counted from orthorhombic S₈ (space group Fddd). That is for the growth of the host that favours the solute most, with a chemical potential, counted from the element at 0 K, of −0.05 eV for Ni, in equilibrium with solid Fe₃Ni₇ from Alexandria and solid FeNi₅ from Alexandria. The heat would be 0.78 eV on Ni2 and 0.80 eV on Fe, in the growth that favours each. At saturation the heat on Ni1 is 1.57 eV, with chemical potentials, counted from the elements at 0 K, of −1.00 eV for S and −0.05 eV for Ni, in equilibrium with solid Fe₃Ni₇ from Alexandria, solid FeNi₅ from Alexandria and solid Ni₃S₂ from the Materials Project. That heat depends on how stable solid Fe₃Ni₇ and solid FeNi₅ really are, for which only a predicted structure was used. The higher the heat at saturation, the less dissolves.", "With the S on Ni1, relaxing moves the nearest atoms: 8 Ni by 0.02 Å outwards; 4 Fe by 0.04 Å outwards. The S stays on the site, and as nearest neighbours has 8 Ni at 2.50 Å and 4 Fe at 2.53 Å. By the cell's stress and the host's bulk modulus, each atom of S would swell the crystal by 2.3 Å³, or 21% of a mean atom's volume. The S has next to no moment. It changes the crystal's net moment by −1.08 μB.", "On Ni2 the S would change the volume by +2.4 Å³, has a moment of 0.11 μB along the host's, and has 8 Ni at 2.48 Å and 4 Fe at 2.57 Å. On Fe it would change the volume by +0.6 Å³, has next to no moment, and has 12 Ni at 2.50 Å.", "No site between the atoms was calculated. Each cell was relaxed again after the S had been pushed 0.3 Å off its place, so that no symmetry could hold it. That gained no more than 0.02 eV. A lower form may still have been missed. Zero-point motion and the entropy of vibrations are left out.", "The remaining notes are on the crystal's structure and ground state.", "The crystal lies 32 meV per atom above another structure of this formula, a measured one (COD 9013941) in space group Pm-3m."]}, "run_times": {"this_property": ["Choice of a supercell: 4 s on 16 vCPUs (Intel Xeon).", "r²SCAN single point, 6 runs (spin-polarised): from 26 s (4 atoms, 3,072 k-points) to 2.9 min (64 atoms, 192 k-points) on 16 vCPUs (AMD EPYC), summing to 7.7 min.", "r²SCAN relaxation in a fixed cell, 9 runs (64 atoms, 3×3×3 k-mesh, spin-polarised): from 32 s (4 steps) to 6.8 min (5 steps) on 16 vCPUs, summing to 22 min.", "Together these used 8.0 vCPU-hours.", "Its runs, timed or not, include those on the perfect crystal, but not any shared ones behind its elements' energies and its competing phases."]}}